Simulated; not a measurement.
{"formula": "Tl2CeAcS4", "space_group": "P2/m", "property": "band gap", "method": {"name": "HSE06, without phonons or spin–orbit coupling", "program": "dft", "known_error": "We have no test on such magnets, and in our tests on 44 magnetic insulators of 3d metals HSE06 missed the measured gap by 0.7 eV on average."}, "notes": ["The least direct gap is taken within one spin.", "Spin–orbit coupling, which is left out, may narrow this gap.", "In our tests on 202 insulators with thallium, it took 0.15 eV off the gap in the median, and up to 1.0.", "HSE06 with spin–orbit coupling isn't set up here for magnets.", "Coordinates of k are in the reciprocal axes of the conventional cell.", "The remaining notes are on the crystal's structure and ground state.", "r²SCAN leaves the 4f electron of trivalent Ce at the Fermi level, which can make an insulator a metal. A partly filled 4f shell has several states in r²SCAN, and a calculation can end in one that is up to 0.1 eV per atom above the lowest.", "r²SCAN+rVV10 can choose the wrong magnetic order, or give one to a crystal that really has none."], "caution": "The crystal's structure or ground state is in some doubt; see the notes after the results.", "structure": {"cell": {"a": 7.457, "b": 4.305, "c": 7.761, "beta": 108.69}, "sites": [["Tl", "1a", 0, 0, 0], ["Tl", "1e", 0.5, 0.5, 0], ["Ce", "1f", 0, 0.5, 0.5], ["Ac", "1g", 0.5, 0, 0.5], ["S", "2m", 0.2269, 0, 0.7084], ["S", "2n", 0.2524, 0.5, 0.2875]], "relaxed_in": "r²SCAN+rVV10", "starting_structure": "a calculated one from the Alexandria database"}, "values": {"band_gap_eV": 2.6, "gap_type": "indirect", "valence_top_at": "zone-boundary point k = (0, 0, 0.5)", "conduction_bottom_at": "zone-boundary point k = (0.5, 0.5, −0.5)", "least_direct_gap_eV": 2.81, "least_direct_gap_at": "zone-boundary point k = (0, 0, 0.5)", "band_gap_with_spin_orbit_eV": null}, "ground_state": {"method": "r²SCAN+rVV10", "program": "dft", "energy_above_hull_meV_per_atom": 29, "band_gap_eV": 0.89, "magnetic_order": "ferromagnetic", "kind_of_order_is_decided_in_this_method": false}, "notes_on_the_results": {"notes": ["Both edges belong to the majority spin.", "The remaining notes are on the crystal's structure and ground state.", "The magnetic order is undecided, since the lowest states are too close to rank with confidence.", "The gap depends on the order: in r²SCAN+rVV10 and on the same k-points, another state, with opposed spins and no net moment, has a gap that is 0.09 eV wider."]}, "run_times": {"this_property": ["HSE06 single point with band energies (8 atoms, 45 k-points, bands at 10 k-points, spin-polarised): 10 min on 16 vCPUs (Intel Xeon)."]}}